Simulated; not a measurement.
{"formula": "YAuTe2", "space_group": "R3m", "property": "spin–orbit splittings at the band edges", "method": {"name": "r²SCAN with spin–orbit coupling", "program": "dft", "known_error": "In our tests on 11 semiconductors with no atom heavier than tellurium, r²SCAN's split-off energies were typically 5% under the measured ones (in Carrier and Wei, arXiv:cond-mat/0403409), while its gaps are usually too narrow, and its spin splittings have had only one test against measurement (Sakano et al., arXiv:1205.3005)."}, "notes": ["The bands, and so the gap, were made self-consistent with spin–orbit coupling, with no atom moved.", "Coordinates of k are in the reciprocal axes of the conventional cell.", "The remaining notes are on the crystal's structure and ground state.", "Without spin–orbit coupling, a narrow gap in r²SCAN+rVV10 of a compound of Sb, Te, Hg or Tl can be too wide as well as too narrow.", "With spin–orbit coupling a gap in r²SCAN+rVV10 is usually too narrow, so it needn't be nearer the real one than the gap without."], "caution": "Some of these results are doubtful; see the notes after them.", "values": {"r²SCAN_gap_without_the_coupling_eV": 0.65, "r²SCAN_gap_with_the_coupling_eV": 0.47, "valence_top_at": "near k = (0.03, 0.03, 0)", "conduction_bottom_at": "near k = (0.02, 0.49, 1.01)", "valence_spin_splitting_meV": 130, "conduction_spin_splitting_meV": 29, "conduction_spin_splitting_coefficient_α_eV_Å": 0.51}, "structure": {"cell": {"a": 4.527, "c": 20.987}, "sites": [["Y", "3a", 0, 0, 0], ["Au", "3a", 0, 0, 0.4032], ["Te", "3a", 0, 0, 0.26], ["Te", "3a", 0, 0, 0.7781]], "relaxed_in": "r²SCAN+rVV10", "starting_structure": "a calculated one from the Alexandria database"}, "ground_state": {"method": "r²SCAN+rVV10", "program": "dft", "energy_above_hull_meV_per_atom": 76, "magnetic_order": "none"}, "notes_on_the_results": {"notes": ["r²SCAN's gap with the coupling, 0.47 eV, is well under HSE06's with spin–orbit coupling, 0.79, which can make the spin splittings many times too large.", "Without the coupling, neither edge is a threefold level that lies clear of the other bands, so no split-off energy is given.", "Spins at the valence edge: the band's two branches lie 130 meV apart. The edge lies 0.077 Å⁻¹ from Γ, where time reversal makes them meet, and 149 meV higher than the band there. That is more than the splitting, so the edge has been moved by something else, and no linear coefficient describes it.", "Spins at the conduction edge: the band's two branches lie 29 meV apart. The edge lies 0.030 Å⁻¹ from the zone-boundary point k = (0, 0.5, 1), where time reversal makes them meet, and 6.6 meV lower than the band there. Near that point they part by 2αk, with a linear coefficient α of 0.51 eV Å along [1 0 0], 0.18 roughly along [1 3 −1], and next to nothing at right angles to both. The spins mix Rashba's pattern with Dresselhaus's. Their component along any one axis makes up at most 89% of their squared length, with each direction of k weighted by its splitting squared. The points that are equivalent to it, or nearly, have other axes, and over them all the share is 44%. Rashba's pattern makes up 31% of the spins' squared length, with the same weights.", "The remaining notes are on the crystal's structure and ground state.", "Another structure of this formula, one from Alexandria in space group Cm, lies 33 meV per atom below the crystal."]}, "run_times": {"this_property": ["r²SCAN single point, 2 runs (4 atoms): 11 s (108 k-points) and 13 s (320 k-points) on 4 vCPUs (Intel Xeon).", "r²SCAN single point with band energies, 4 runs (4 atoms, 196 k-points): from 9 s (bands at 15 k-points) to 35 s (bands at 98 k-points) on 4 vCPUs (Intel Xeon), summing to 72 s.", "r²SCAN+SOC single point with band energies (4 atoms, 108 k-points, with a search for the band edges over many further k-points): 33 s on 16 vCPUs (Intel Xeon).", "Together these used 15 vCPU-minutes."]}}